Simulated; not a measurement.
{"series": "A free film of polar orthorhombic (Pca2₁) HfO2 with (101) faces, 8 layers of cations thick, at its crystal's own lattice, with n × (HF taken up) on each face of the cell", "what_changes": "the number n", "about": "These values are gathered from the members' own records, and the series may have further members that aren't given here. A pair of members is compared in the methods that have both. The methods disagree on it if two put it in opposite orders, each by more than any stated margin, and it's otherwise too close to tell if one is within that margin. Signs are counted likewise. A percentage is null where the mean size is within the margin. Agreement between methods doesn't show that they're right.", "quantities": [{"quantity": "the film's energy over the compound's usual crystal, against free HF at 0 K, in meV per cation", "methods_and_checks": ["Single points, in VASP unless another code is named, on r²SCAN+rVV10 structures that the learned potential PET-MAD searched, at 0 K with static nuclei. One-shot HSE06 is HSE06's energy and levels on r²SCAN+rVV10's orbitals, without self-consistency. It hasn't been checked against measurements. A search with twice the effort, from another seed, found a lower form, by over 0.02 J/m², in 3 of 34 films with an ending or moved ions that keep their phase. The largest gain was 0.09 J/m², or 8% of their mean surface energy. The records give the forms so found, but a film with no such start may have missed as much."], "members": [{"member": "n = 1", "note": "A film that we count as having left this phase is 0.18 J/m² lower in r²SCAN+rVV10. Its faces have over 11 μC/cm² of uncancelled charge. Any faces with which it leaves its phase are passed over, so its faces needn't be those that it has at other thicknesses. The bare film that its change counts from is only metastable, 0.27 J/m² over one that has left the phase, in r²SCAN+rVV10.", "r²SCAN+rVV10": 330.1, "r²SCAN": 279.5, "PBEsol": 266.2, "LDA": 288.9, "one-shot HSE06": 257.6, "HSE06": 256.0}, {"member": "n = 3", "note": "A film that we count as having left this phase is 0.33 J/m² lower in r²SCAN+rVV10. Its faces have over 11 μC/cm² of uncancelled charge. Any faces with which it leaves its phase are passed over, so its faces needn't be those that it has at other thicknesses. The bare film that its change counts from is only metastable, 0.27 J/m² over one that has left the phase, in r²SCAN+rVV10.", "r²SCAN+rVV10": -132.9, "r²SCAN": -151.6, "PBEsol": -127.1, "LDA": -192.5, "one-shot HSE06": -117.0}], "agreement": {"margin": 3.0, "all methods": {"on_each_member's_sign": {"agree": 2, "disagree": 0}, "on_each_pair's_order": {"agree": 1, "disagree": 0}}, "r²SCAN against r²SCAN+rVV10": {"on_each_member's_sign": {"agree": 2, "disagree": 0}, "on_each_pair's_order": {"agree": 1, "disagree": 0}, "mean_difference": -34.7, "mean_absolute_difference_as_percent_of_the_mean_size": 15.0, "mean_absolute_difference_in_changes_between_members_as_percent_of_their_mean_size": 6.9}, "PBEsol against r²SCAN+rVV10": {"on_each_member's_sign": {"agree": 2, "disagree": 0}, "on_each_pair's_order": {"agree": 1, "disagree": 0}, "mean_difference": -29.1, "mean_absolute_difference_as_percent_of_the_mean_size": 15.1, "mean_absolute_difference_in_changes_between_members_as_percent_of_their_mean_size": 15.1}, "LDA against r²SCAN+rVV10": {"on_each_member's_sign": {"agree": 2, "disagree": 0}, "on_each_pair's_order": {"agree": 1, "disagree": 0}, "mean_difference": -50.4, "mean_absolute_difference_as_percent_of_the_mean_size": 21.8, "mean_absolute_difference_in_changes_between_members_as_percent_of_their_mean_size": 4.0}, "one-shot HSE06 against r²SCAN+rVV10": {"on_each_member's_sign": {"agree": 2, "disagree": 0}, "on_each_pair's_order": {"agree": 1, "disagree": 0}, "mean_difference": -28.3, "mean_absolute_difference_as_percent_of_the_mean_size": 19.1, "mean_absolute_difference_in_changes_between_members_as_percent_of_their_mean_size": 19.1}}}, {"quantity": "the film's gap, in eV", "methods_and_checks": ["Single points, in VASP unless another code is named, on r²SCAN+rVV10 structures that the learned potential PET-MAD searched, at 0 K with static nuclei. One-shot HSE06 is HSE06's energy and levels on r²SCAN+rVV10's orbitals, without self-consistency. The crystals' ionisation energies in HSE06, one-shot or self-consistent, against 9 from photoemission on oxides and GaN: 7% off on average (our mark is 10%), and 3 are too large in size; the changes between them are 71% off (mark 50%), and 24 of 27 go the right way. This missed our marks. A search with twice the effort, from another seed, found a lower form, by over 0.02 J/m², in 3 of 34 films with an ending or moved ions that keep their phase. The largest gain was 0.09 J/m², or 8% of their mean surface energy. The records give the forms so found, but a film with no such start may have missed as much. With hydrogen on the faces, the levels depend on which of several nearly tied arrangements is lowest. In 33 of our first 94 watered films with several forms, those within 0.1 eV of each other differed by over 0.5 eV in the vacuum's step, and by up to 1.9 eV, or 30% of an ionisation energy. One-shot gaps are wider than self-consistent ones by 10% in TiO2, 32% in CeO2, and within 5% of them in our other compounds that had both."], "members": [{"member": "n = 1", "note": "A film that we count as having left this phase is 0.18 J/m² lower in r²SCAN+rVV10. Its faces have over 11 μC/cm² of uncancelled charge. Any faces with which it leaves its phase are passed over, so its faces needn't be those that it has at other thicknesses. The bare film that its change counts from is only metastable, 0.27 J/m² over one that has left the phase, in r²SCAN+rVV10.", "r²SCAN+rVV10": 3.35, "one-shot HSE06": 4.55, "HSE06": 4.32}, {"member": "n = 3", "note": "A film that we count as having left this phase is 0.33 J/m² lower in r²SCAN+rVV10. Its faces have over 11 μC/cm² of uncancelled charge. Any faces with which it leaves its phase are passed over, so its faces needn't be those that it has at other thicknesses. The bare film that its change counts from is only metastable, 0.27 J/m² over one that has left the phase, in r²SCAN+rVV10.", "r²SCAN+rVV10": 3.91, "one-shot HSE06": 5.22}], "agreement": {"margin": 0.05, "all methods": {"on_each_member's_sign": {"agree": 2, "disagree": 0}, "on_each_pair's_order": {"agree": 1, "disagree": 0}}, "one-shot HSE06 against r²SCAN+rVV10": {"on_each_member's_sign": {"agree": 2, "disagree": 0}, "on_each_pair's_order": {"agree": 1, "disagree": 0}, "mean_difference": 1.25, "mean_absolute_difference_as_percent_of_the_mean_size": 34.6, "mean_absolute_difference_in_changes_between_members_as_percent_of_their_mean_size": 19.6}}}, {"quantity": "the energy of the change from the bare film, against free HF at 0 K, in eV for each (HF taken up)", "methods_and_checks": ["Single points, in VASP unless another code is named, on r²SCAN+rVV10 structures that the learned potential PET-MAD searched, at 0 K with static nuclei. One-shot HSE06 is HSE06's energy and levels on r²SCAN+rVV10's orbitals, without self-consistency. It hasn't been checked against measurements. A search with twice the effort, from another seed, found a lower form, by over 0.02 J/m², in 3 of 34 films with an ending or moved ions that keep their phase. The largest gain was 0.09 J/m², or 8% of their mean surface energy. The records give the forms so found, but a film with no such start may have missed as much."], "members": [{"member": "n = 1", "note": "A film that we count as having left this phase is 0.18 J/m² lower in r²SCAN+rVV10. Its faces have over 11 μC/cm² of uncancelled charge. Any faces with which it leaves its phase are passed over, so its faces needn't be those that it has at other thicknesses. The bare film that its change counts from is only metastable, 0.27 J/m² over one that has left the phase, in r²SCAN+rVV10.", "r²SCAN+rVV10": -3.1, "r²SCAN": -3.024, "PBEsol": -2.825, "LDA": -3.089, "one-shot HSE06": -2.901, "HSE06": -2.901}, {"member": "n = 3", "note": "A film that we count as having left this phase is 0.33 J/m² lower in r²SCAN+rVV10. Its faces have over 11 μC/cm² of uncancelled charge. Any faces with which it leaves its phase are passed over, so its faces needn't be those that it has at other thicknesses. The bare film that its change counts from is only metastable, 0.27 J/m² over one that has left the phase, in r²SCAN+rVV10.", "r²SCAN+rVV10": -2.268, "r²SCAN": -2.157, "PBEsol": -1.99, "LDA": -2.313, "one-shot HSE06": -1.966}], "agreement": {"margin": 0.03, "all methods": {"on_each_member's_sign": {"agree": 2, "disagree": 0}, "on_each_pair's_order": {"agree": 1, "disagree": 0}}, "r²SCAN against r²SCAN+rVV10": {"on_each_member's_sign": {"agree": 2, "disagree": 0}, "on_each_pair's_order": {"agree": 1, "disagree": 0}, "mean_difference": 0.0935, "mean_absolute_difference_as_percent_of_the_mean_size": 3.5, "mean_absolute_difference_in_changes_between_members_as_percent_of_their_mean_size": 4.2}, "PBEsol against r²SCAN+rVV10": {"on_each_member's_sign": {"agree": 2, "disagree": 0}, "on_each_pair's_order": {"agree": 1, "disagree": 0}, "mean_difference": 0.276, "mean_absolute_difference_as_percent_of_the_mean_size": 10.3, "mean_absolute_difference_in_changes_between_members_as_percent_of_their_mean_size": 0.4}, "LDA against r²SCAN+rVV10": {"on_each_member's_sign": {"agree": 2, "disagree": 0}, "on_each_pair's_order": {"agree": 1, "disagree": 0}, "mean_difference": -0.017, "mean_absolute_difference_as_percent_of_the_mean_size": 1.0, "mean_absolute_difference_in_changes_between_members_as_percent_of_their_mean_size": 6.7}, "one-shot HSE06 against r²SCAN+rVV10": {"on_each_member's_sign": {"agree": 2, "disagree": 0}, "on_each_pair's_order": {"agree": 1, "disagree": 0}, "mean_difference": 0.251, "mean_absolute_difference_as_percent_of_the_mean_size": 9.3, "mean_absolute_difference_in_changes_between_members_as_percent_of_their_mean_size": 12.4}}}, {"quantity": "the vacuum's level beside the polarisation's negative face, over that beside its positive one, in eV", "methods_and_checks": ["Single points, in VASP unless another code is named, on r²SCAN+rVV10 structures that the learned potential PET-MAD searched, at 0 K with static nuclei. One-shot HSE06 is HSE06's energy and levels on r²SCAN+rVV10's orbitals, without self-consistency. It hasn't been checked against measurements. A search with twice the effort, from another seed, found a lower form, by over 0.02 J/m², in 3 of 34 films with an ending or moved ions that keep their phase. The largest gain was 0.09 J/m², or 8% of their mean surface energy. The records give the forms so found, but a film with no such start may have missed as much. With hydrogen on the faces, the levels depend on which of several nearly tied arrangements is lowest. In 33 of our first 94 watered films with several forms, those within 0.1 eV of each other differed by over 0.5 eV in the vacuum's step, and by up to 1.9 eV, or 30% of an ionisation energy."], "members": [{"member": "n = 1", "note": "A film that we count as having left this phase is 0.18 J/m² lower in r²SCAN+rVV10. Its faces have over 11 μC/cm² of uncancelled charge. Any faces with which it leaves its phase are passed over, so its faces needn't be those that it has at other thicknesses. The bare film that its change counts from is only metastable, 0.27 J/m² over one that has left the phase, in r²SCAN+rVV10.", "r²SCAN+rVV10": 2.61, "r²SCAN": 2.62, "PBEsol": 2.39, "LDA": 2.35}, {"member": "n = 3", "note": "A film that we count as having left this phase is 0.33 J/m² lower in r²SCAN+rVV10. Its faces have over 11 μC/cm² of uncancelled charge. Any faces with which it leaves its phase are passed over, so its faces needn't be those that it has at other thicknesses. The bare film that its change counts from is only metastable, 0.27 J/m² over one that has left the phase, in r²SCAN+rVV10.", "r²SCAN+rVV10": 2.47, "r²SCAN": 2.47, "PBEsol": 2.31, "LDA": 2.31}], "agreement": {"margin": 0.05, "all methods": {"on_each_member's_sign": {"agree": 2, "disagree": 0}, "on_each_pair's_order": {"agree": 0, "disagree": 0, "too_close_to_tell": 1}}, "r²SCAN against r²SCAN+rVV10": {"on_each_member's_sign": {"agree": 2, "disagree": 0}, "on_each_pair's_order": {"agree": 1, "disagree": 0}, "mean_difference": 0.005, "mean_absolute_difference_as_percent_of_the_mean_size": 0.2, "mean_absolute_difference_in_changes_between_members_as_percent_of_their_mean_size": 7.1}, "PBEsol against r²SCAN+rVV10": {"on_each_member's_sign": {"agree": 2, "disagree": 0}, "on_each_pair's_order": {"agree": 1, "disagree": 0}, "mean_difference": -0.19, "mean_absolute_difference_as_percent_of_the_mean_size": 7.5, "mean_absolute_difference_in_changes_between_members_as_percent_of_their_mean_size": 42.9}, "LDA against r²SCAN+rVV10": {"on_each_member's_sign": {"agree": 2, "disagree": 0}, "on_each_pair's_order": {"agree": 0, "disagree": 0, "too_close_to_tell": 1}, "mean_difference": -0.21, "mean_absolute_difference_as_percent_of_the_mean_size": 8.3, "mean_absolute_difference_in_changes_between_members_as_percent_of_their_mean_size": 71.4}}}, {"quantity": "the polar shift in the film's middle, as a percentage of the crystal's", "methods_and_checks": ["Single points, in VASP unless another code is named, on r²SCAN+rVV10 structures that the learned potential PET-MAD searched, at 0 K with static nuclei. One-shot HSE06 is HSE06's energy and levels on r²SCAN+rVV10's orbitals, without self-consistency. It hasn't been checked against measurements. A search with twice the effort, from another seed, found a lower form, by over 0.02 J/m², in 3 of 34 films with an ending or moved ions that keep their phase. The largest gain was 0.09 J/m², or 8% of their mean surface energy. The records give the forms so found, but a film with no such start may have missed as much. With hydrogen on the faces, the levels depend on which of several nearly tied arrangements is lowest. In 33 of our first 94 watered films with several forms, those within 0.1 eV of each other differed by over 0.5 eV in the vacuum's step, and by up to 1.9 eV, or 30% of an ionisation energy."], "members": [{"member": "n = 1", "note": "A film that we count as having left this phase is 0.18 J/m² lower in r²SCAN+rVV10. Its faces have over 11 μC/cm² of uncancelled charge. Any faces with which it leaves its phase are passed over, so its faces needn't be those that it has at other thicknesses. The bare film that its change counts from is only metastable, 0.27 J/m² over one that has left the phase, in r²SCAN+rVV10.", "r²SCAN+rVV10": 49.0}, {"member": "n = 3", "note": "A film that we count as having left this phase is 0.33 J/m² lower in r²SCAN+rVV10. Its faces have over 11 μC/cm² of uncancelled charge. Any faces with which it leaves its phase are passed over, so its faces needn't be those that it has at other thicknesses. The bare film that its change counts from is only metastable, 0.27 J/m² over one that has left the phase, in r²SCAN+rVV10.", "r²SCAN+rVV10": 47.0}]}]}